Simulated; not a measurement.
{"formula": "Sr3Mg2Au3In", "space_group": "Amm2", "property": "Mössbauer parameters", "of": {"nucleus": "197Au"}, "method": {"name": "r²SCAN", "program": "dft", "known_error": "Those of linear gold(I) were 11 to 38% too small, and those of square-planar gold(III) up to 1.9 mm/s off, most of all where the measured one is near zero."}, "notes": ["Spin–orbit coupling is left out, which can move the gradients at and beside Au and In. In our tests it moved some heavy elements' by next to nothing, and Bi's in Bi₂Se₃ by over half.", "The line was fitted to shifts from −1.47 to +2.45 mm/s, so one outside that range may be further off."], "caution": "Some of these results are doubtful; see the notes after them.", "structure": {"cell": {"a": 4.349, "b": 13.709, "c": 7.975}, "sites": [["Sr", "2a", 0, 0, 0], ["Sr", "4d", 0, 0.2019, 0.3654], ["Mg", "4e", 0.5, 0.1179, 0.6935], ["Au", "2a", 0, 0, 0.5923], ["Au", "4e", 0.5, 0.1726, 0.0681], ["In", "2b", 0.5, 0, 0.3426]], "relaxed_in": "r²SCAN", "starting_structure": "a calculated one, made by putting other elements into a structure from the Materials Project or the Crystallography Open Database and relaxing it with the learned potential PET-OMat"}, "values": {"sites": {"Au1": {"isomer_shift_mm_per_s": null, "quadrupole_splitting_mm_per_s": 0.65, "Vzz_1e21_V_per_m2": 5.79, "asymmetry": 0.57, "Vzz_axis": "along b"}, "Au2": {"isomer_shift_mm_per_s": null, "quadrupole_splitting_mm_per_s": 2.99, "Vzz_1e21_V_per_m2": 28.0, "asymmetry": 0.23, "Vzz_axis": "along a"}}}, "ground_state": {"method": "r²SCAN", "program": "dft", "energy_above_hull_meV_per_atom": 21, "magnetic_order": "none"}, "notes_on_the_results": {"notes": ["The parameters are for atoms at rest. Velocities are for the γ ray of 77.3 keV. The splitting has the sign of eQVzz, for the ground level's tabulated quadrupole moment Q of +547 mb (Stone, IAEA, INDC(NDS)-0833, 2021). A site's number counts its element's sites in the structure's order.", "At Au1 the isomer shift comes out as +5.48 mm/s.", "At Au1, a coarser mesh of k-points changes the quadrupole splitting by 0.06 mm/s.", "At Au2 the isomer shift comes out as +6.63 mm/s.", "By Löwdin's projections in the DFT code, Au1's d orbitals hold 9.72 electrons, and dxy + dx²−y² − (dxz + dyz)/2 − dz² is −0.03, with z along the axis of Vzz; Au2's d orbitals hold 9.71 electrons, and dxy + dx²−y² − (dxz + dyz)/2 − dz² is +0.01, with z along the axis of Vzz. These counts move charge from anions to cations, so they compare only between sites with like neighbours, and to about 0.03 electron. A positive imbalance makes Vzz more positive, but uneven p orbitals, which aren't counted, often outweigh it.", "The isomer shift is against a source in Pt, from the density at the nucleus by a straight line that is fitted to the measured shifts of 12 sites. It misses those by nearly a fifth of their range, so the shift isn't given as a value."]}, "run_times": {"this_property": ["r²SCAN single point with electric field gradients (9 atoms, 1,728 k-points): 7.1 min on 4 vCPUs (Intel Xeon).", "r²SCAN single point with electric field gradients on a coarser k-mesh as a check (9 atoms, 792 k-points): 97 s on 4 vCPUs (Intel Xeon).", "r²SCAN single point (9 atoms, 384 k-points): 64 s on 4 vCPUs (AMD EPYC).", "Together these used 39 vCPU-minutes."]}}